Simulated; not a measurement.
{"material": "amorphous Hf₅₄Al₄₆ oxynitride with 44% N", "family": "amorphous high-κ oxides", "design": {"base": "Hf", "second": "Al", "second_percent": 46, "third": null, "third_percent": 0, "fourth": null, "fourth_percent": 0, "nitrogen": 44}, "nominal_atomic_percent": {"Al": 18.77, "Hf": 22.03, "N": 26.05, "O": 33.15}, "method": "One cell of this glass, which learned potentials quenched from the melt and DFT then relaxed. One cell's values scatter about the glass's. Springs kept the hot anions from pairing. So fast a quench leaves more disorder than a real glass has, and the composition may really crystallise or unmix. VASP then calculated the cells in r²SCAN+rVV10 at one k-point, without spin. A cell counts as relaxed if no force is over 0.15 eV/Å. A learned potential proposes how the ions follow a strain or a field, and directions in which it slides are pinned. That can leave one cell's modulus a fifth too high. The moduli are Voigt's averages, an upper bound. Neighbours are counted within 1.32 times the cation's usual distance to its three nearest anions, and their means are over the cations. The mean bond length averages each kind of bond's median. The formation energy is from the elements' crystals and molecules, whose runs had their own cutoff and k-meshes, with no correction. The electrons' responses are plain r²SCAN's. The spectrum is of independent electrons on a finer mesh, with the empty bands raised by HSE06's shift. Tauc's line is fitted where α is 30,000 to 200,000 per cm, and no gap is given where it ends well below the cells' lowest transitions. The index is at 633 nm, from ε∞ in a finite field, with that spectrum's dispersion.", "check_against_measurements": {"summary": "Against measurements on dense films and bulk glasses of oxides and oxynitrides, this method's mean error, and its root-mean-square error in a change, were: density 1% low and 5% (45 cases); Young's modulus 18% low and 21% (29 cases); index 1% high and 3% (34 cases); dielectric constant κ 3% low and 37% (76 cases); Tauc gap 13% low and 23% (31 cases, and 1 with no value). Over amorphous materials of all sorts, they were 1% high and 2% for 50 bond lengths, and 1% high and 13% for 53 coordination numbers. No formation energy or thermal conductivity was compared.", "properties": {"density": {"bar": "met", "least_change_taken_as_resolved": "12%"}, "Young's modulus": {"bar": "missed, with an error in a change of 21% (23% among films), against a bar of 11% and 64% for predicting no change", "least_change_taken_as_resolved": "26%"}, "refractive index": {"bar": "missed, with an error in a change of 4.1% among films, against a bar of 3.5% and 19% for predicting no change", "least_change_taken_as_resolved": "7%"}, "dielectric constant κ": {"bar": "missed, with an error in a change of 37% (45% among films), against a bar of 15% and 90% for predicting no change", "least_change_taken_as_resolved": "57%"}, "Tauc gap": {"bar": "missed, with an error in a change of 23%, against a bar of 9% and 39% for predicting no change", "least_change_taken_as_resolved": "26%"}, "mean bond length": {"bar": "missed, with an error in a change of 2.7% among films, against a bar of 2% and 22% for predicting no change", "least_change_taken_as_resolved": "4%"}, "mean coordination number": {"bar": "missed, with an error in a change of 13% (15% among films), against a bar of 10% and 69% for predicting no change", "least_change_taken_as_resolved": "17%"}}}, "atoms_in_the_cell": {"Al": 19, "Hf": 23, "N": 27, "O": 34}, "density_g_per_cm3": 7.276, "youngs_modulus_gpa": 153.405, "mean_coordination": 5.119, "mean_bond_length_angstrom": 2.014, "formation_energy_ev_per_atom": -2.57, "bulk_modulus_gpa": 135.458, "shear_modulus_gpa": 58.496, "failures": [], "structure_from_the_learned_potential": {"cubic_cell_side_angstrom": 10.812, "positions_angstrom": {"Al": [[3.848, 8.999, 7.518], [10.002, 0.636, 10.228], [5.728, 2.922, 6.375], [8.761, 3.56, 4.724], [9.556, 4.469, 1.853], [8.744, 10.129, 7.825], [0.38, 2.516, 4.091], [5.46, 1.699, 0.926], [4.235, 6.678, 10.345], [1.803, 8.704, 0.809], [1.673, 5.171, 3.899], [3.844, 4.488, 1.477], [9.066, 2.268, 7.463], [6.112, 8.58, 5.851], [7.545, 0.875, 5.283], [7.739, 9.445, 3.611], [4.771, 0.065, 5.251], [4.454, 5.987, 7.176], [7.554, 6.002, 3.884]], "Hf": [[0.134, 4.752, 6.6], [2.205, 0.077, 3.613], [4.717, 6.311, 4.054], [7.809, 3.247, 9.933], [1.11, 5.901, 0.578], [2.057, 2.299, 0.93], [8.632, 1.521, 2.197], [5.706, 3.078, 3.373], [10.201, 10.26, 5.098], [7.319, 9.558, 0.391], [6.776, 8.03, 8.829], [7.649, 4.823, 7.094], [0.569, 8.499, 8.463], [9.291, 6.057, 9.413], [2.773, 2.63, 6.026], [3.374, 10.606, 10.273], [2.183, 7.832, 5.3], [4.678, 9.373, 2.218], [10.352, 7.206, 3.234], [8.945, 7.413, 6.206], [6.95, 6.44, 0.848], [3.158, 3.58, 9.106], [5.866, 0.922, 8.518]], "N": [[7.855, 6.612, 7.848], [7.147, 2.757, 5.024], [9.084, 8.391, 4.333], [8.713, 5.354, 5.353], [1.102, 9.291, 4.217], [7.455, 5.225, 10.186], [8.2, 7.863, 10.422], [8.822, 0.63, 6.606], [6.68, 1.646, 2.299], [2.732, 10.069, 1.572], [4.178, 2.732, 1.821], [8.674, 6.102, 2.385], [6.49, 7.132, 4.895], [2.991, 1.714, 10.026], [8.746, 0.223, 3.826], [4.433, 10.309, 8.586], [0.685, 6.467, 4.874], [1.403, 3.76, 4.99], [5.553, 7.944, 10.522], [3.492, 6.177, 5.647], [2.369, 4.266, 0.22], [6.143, 5.028, 3.094], [6.056, 2.206, 10.09], [9.687, 3.119, 3.232], [2.167, 8.426, 7.263], [9.375, 4.271, 8.165], [6.757, 8.85, 2.185]], "O": [[2.746, 7.23, 0.316], [3.156, 5.272, 2.921], [10.181, 5.013, 0.197], [0.504, 5.238, 2.47], [6.539, 10.097, 4.825], [9.913, 3.015, 6.01], [3.893, 5.602, 8.868], [10.483, 6.63, 7.453], [10.063, 9.065, 6.867], [0.371, 6.999, 9.801], [5.815, 1.017, 6.374], [3.1, 0.742, 5.49], [5.226, 10.706, 0.569], [5.647, 4.719, 6.838], [10.073, 10.084, 9.087], [1.538, 1.842, 2.857], [3.827, 7.98, 3.401], [7.261, 10.225, 9.045], [1.751, 3.713, 7.673], [9.193, 1.789, 9.181], [1.702, 9.436, 9.98], [7.51, 8.922, 6.959], [0.354, 1.443, 0.393], [5.115, 7.634, 7.562], [4.259, 2.65, 7.608], [8.804, 0.109, 0.664], [4.955, 5.581, 0.7], [4.346, 0.002, 3.526], [0.638, 1.014, 4.978], [7.196, 2.764, 7.729], [4.432, 9.257, 5.857], [0.548, 7.785, 1.595], [8.64, 3.153, 0.911], [4.436, 3.073, 5.037]]}}, "structure_relaxed_by_dft": {"cubic_cell_side_angstrom": 10.813, "positions_angstrom": {"Al": [[3.851, 9.004, 7.524], [9.992, 0.616, 10.239], [5.689, 2.926, 6.364], [8.766, 3.559, 4.714], [9.559, 4.475, 1.845], [8.758, 10.135, 7.834], [0.388, 2.509, 4.096], [5.476, 1.689, 0.933], [4.226, 6.697, 10.359], [1.79, 8.719, 0.774], [1.68, 5.18, 3.905], [3.829, 4.484, 1.48], [9.071, 2.289, 7.482], [6.111, 8.565, 5.873], [7.541, 0.89, 5.289], [7.744, 9.444, 3.622], [4.788, 0.037, 5.225], [4.448, 5.988, 7.193], [7.584, 6.011, 3.888]], "Hf": [[0.125, 4.763, 6.58], [2.227, 0.079, 3.599], [4.735, 6.311, 4.072], [7.816, 3.249, 9.939], [1.101, 5.913, 0.581], [2.039, 2.303, 0.921], [8.661, 1.508, 2.188], [5.71, 3.1, 3.362], [10.211, 10.265, 5.116], [7.302, 9.547, 0.397], [6.765, 8.047, 8.838], [7.64, 4.808, 7.071], [0.566, 8.485, 8.456], [9.271, 6.069, 9.433], [2.754, 2.611, 6.017], [3.389, 10.622, 10.241], [2.211, 7.858, 5.286], [4.666, 9.332, 2.165], [10.382, 7.229, 3.239], [8.922, 7.422, 6.208], [6.918, 6.41, 0.919], [3.129, 3.592, 9.085], [5.937, 0.93, 8.491]], "N": [[7.82, 6.595, 7.854], [7.139, 2.781, 5.025], [9.096, 8.402, 4.35], [8.742, 5.355, 5.348], [1.102, 9.294, 4.188], [7.471, 5.214, 10.263], [8.199, 7.858, 10.402], [8.8, 0.647, 6.624], [6.707, 1.664, 2.302], [2.732, 10.087, 1.54], [4.189, 2.724, 1.818], [8.695, 6.11, 2.395], [6.525, 7.121, 4.922], [2.943, 1.722, 9.998], [8.753, 0.234, 3.846], [4.477, 10.33, 8.555], [0.702, 6.478, 4.877], [1.401, 3.764, 4.992], [5.527, 7.981, 10.558], [3.501, 6.189, 5.657], [2.371, 4.264, 0.221], [6.176, 5.057, 3.056], [6.067, 2.18, 10.088], [9.703, 3.125, 3.226], [2.161, 8.444, 7.248], [9.344, 4.239, 8.168], [6.756, 8.83, 2.203]], "O": [[2.739, 7.239, 0.332], [3.176, 5.258, 2.946], [10.183, 5.01, 0.195], [0.512, 5.264, 2.474], [6.554, 10.089, 4.848], [9.903, 3.016, 6.009], [3.894, 5.607, 8.887], [10.469, 6.632, 7.46], [10.057, 9.069, 6.87], [0.372, 6.984, 9.796], [5.801, 1.032, 6.339], [3.127, 0.731, 5.46], [5.234, 10.701, 0.581], [5.629, 4.72, 6.824], [10.089, 10.078, 9.089], [1.549, 1.842, 2.861], [3.821, 7.969, 3.416], [7.28, 10.216, 9.064], [1.716, 3.744, 7.661], [9.172, 1.761, 9.192], [1.732, 9.428, 9.934], [7.513, 8.924, 6.978], [0.324, 1.425, 0.43], [5.113, 7.632, 7.571], [4.225, 2.665, 7.591], [8.799, 0.08, 0.674], [4.935, 5.591, 0.716], [4.369, 10.759, 3.504], [0.661, 1.017, 5.006], [7.157, 2.758, 7.733], [4.433, 9.241, 5.857], [0.537, 7.81, 1.578], [8.665, 3.138, 0.909], [4.414, 3.08, 5.013]]}}, "run_times": ["melt and quench on the learned potential PET-MAD-S 1.6 (with VASP's single points, to correct its pressure), 6 runs (98 to 103 atoms): 5,519 to 7,596 s each on 4 vCPUs (AMD EPYC).", "r²SCAN+rVV10 relaxation in VASP, 6 runs (98 to 103 atoms): 243 to 568 s each on 16 vCPUs (AMD EPYC, Intel Xeon).", "r²SCAN response to a field in VASP, 4 runs (98 to 103 atoms): 1,656 to 1,847 s each on 16 vCPUs (AMD EPYC).", "r²SCAN+rVV10 force constants in VASP, 4 runs (98 to 103 atoms): 664 to 1,058 s each on 16 vCPUs (AMD EPYC).", "r²SCAN+rVV10 elastic constants in VASP, 6 runs (98 to 103 atoms): 744 to 1,427 s each on 16 vCPUs (AMD EPYC, Intel Xeon).", "HSE06 levels in VASP, 4 runs (98 to 103 atoms): 150 to 257 s each on 16 vCPUs (AMD EPYC, Intel Xeon).", "r²SCAN optical spectrum in VASP, 4 runs (98 to 103 atoms): 389 to 774 s each on 16 vCPUs (AMD EPYC, Intel Xeon)."]}